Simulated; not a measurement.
{"formula": "Sr2Ge", "space_group": "Pnma", "property": "surface energy and band edges", "of": {"face": "(1 0 1)", "terminations": ["Sr, with Ge at 0.52 Å beneath it as cut", "Sr, with SrGe at 0.23 Å beneath it as cut"]}, "method": {"name": "r²SCAN on a slab, with HSE06 for the band edges that are marked so", "program": "dft", "known_error": "In our tests on ten faces, ionisation energies were on average 0.4 eV off in HSE06 and 0.8 in r²SCAN, and up to 1.1 and 1.7 too low (MgO), and seven faces' affinities 0.3 and 0.4 eV off on average, and up to 0.9 and 1.2; the surface energy is untested."}, "notes": ["The band edges given are the crystal's own.", "The surface stress is rough: in our test on one face of a metal, it went from 0.8 to 1.9 N/m with the mesh and the thickness.", "The Sr–Sr pairs were taken for bonds by their distances alone. Here those atoms are at most weakly bonded to each other, so those pairs are better read as contacts.", "The slab's two sides differ, so its energy and stress are their means, and any pair of numbers is in the order of the terminations.", "The slab is bare and stoichiometric. A learned potential (PET-OMat) chose its cut and starting positions, from which r²SCAN relaxed it, with its middle held. A reconstruction may have been missed."], "caution": "Some of these results are doubtful; see the notes after them.", "structure": {"cell": {"a": 8.161, "b": 5.166, "c": 9.586}, "sites": [["Sr", "4c", 0.018, 0.25, 0.1737], ["Sr", "4c", 0.1502, 0.25, 0.5793], ["Ge", "4c", 0.2533, 0.25, 0.8994]], "relaxed_in": "r²SCAN", "starting_structure": "a measured one from the Crystallography Open Database", "slab": {"atoms": 36, "thickness_A": 18.6, "surface_cell": {"a": 5.17, "b": 12.59, "gamma": 90.0}}}, "values": {"mean_surface_energy_J_per_m2": 0.73, "ionisation_energy_eV": [2.7, 2.4], "electron_affinity_eV": [2.03, 1.73], "ionisation_energy_hse06_eV": [2.76, 2.53], "electron_affinity_hse06_eV": [1.94, 1.71], "work_function_eV": [2.54, 2.24], "mean_tensile_surface_stress_averaged_over_directions_N_per_m": 0.5, "outer_atoms_move_out_from_slab_middle_A": [{"Sr": -0.09}, {"Sr": -0.12}]}, "ground_state": {"method": "r²SCAN", "program": "dft", "energy_above_hull_meV_per_atom": 0, "magnetic_order": "none"}, "notes_on_the_results": {"notes": ["Relaxing moves Sr atoms by up to 1.3 Å, so the values are of a face that has rearranged, and may no longer end as it was cut.", "The slab has no gap, because its faces have states of their own or charge passes between them. Moments or a larger reconstruction could open a gap and lower the energy.", "HSE06 was run on a mesh that is coarse for a slab with no gap, so its band edges are less sure.", "The cut breaks 18.5 Sr–Sr (3.76 to 4.04 Å) and 10.8 Sr–Ge (3.18 to 3.47 Å) bonds per nm², besides 3.1 Sr–Ge (3.85 Å) contacts, for the two new faces together.", "Another cut of this face gives 0.74 J/m².", "The remaining notes are on the crystal's structure and ground state.", "At its size, the gap in r²SCAN is typically 20 to 40% too narrow, by our tests, and can be under half the real one."]}, "run_times": {"this_property": ["The learned potential PET-OMat, first guess at the structure, which DFT may not use (12 atoms): 10 s on 4 vCPUs (AMD EPYC).", "The learned potential PET-OMat, screening and relaxations of candidate slabs, 3 runs (at most 128 atoms): from 60 s (1 face) to 5.3 min (13 faces) on 16 vCPUs (AMD EPYC), summing to 7.5 min.", "r²SCAN relaxation in a fixed cell, 12 runs (cell with vacuum): from 15 s (24 atoms, 21 k-points, 2 steps) to 79 s (36 atoms, 21 k-points, 5 steps) on 16 vCPUs (AMD EPYC), summing to 7.8 min.", "r²SCAN single point, 13 runs: from 14 s (24 atoms, 18 k-points, cell with vacuum) to 2.5 min (36 atoms, 55 k-points, cell with vacuum) on 16 vCPUs (AMD EPYC), summing to 9.8 min.", "r²SCAN single point, 8 runs: from 16 s (12 atoms, 90 k-points) to 51 s (24 atoms, 8 k-points, cell with vacuum) on 4 vCPUs (AMD EPYC), summing to 3.8 min.", "r²SCAN single point with band energies, 4 runs (36 atoms, cell with vacuum): from 43 s (18 k-points, bands at 18 k-points) to 77 s (24 k-points, bands at 22 k-points) on 16 vCPUs (AMD EPYC), summing to 3.8 min.", "r²SCAN single point with band energies (12 atoms, 54 k-points, bands at 1 k-point): 11 s on 4 vCPUs (AMD EPYC).", "HSE06 single point with band energies (12 atoms, 54 k-points, bands at 3 k-points): 28 s on 32 vCPUs (AMD EPYC).", "HSE06 single point, 5 runs (24 atoms, 8 k-points, cell with vacuum): 9.4 to 19 min each on 16 vCPUs (AMD EPYC), summing to 65 min.", "Together these used 25 vCPU-hours.", "These runs were for 5 cuts of its faces together."]}}